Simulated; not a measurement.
{"formula": "SrCrP2O7", "space_group": "P2_1/c", "property": "altermagnetism and spin splitting", "method": {"name": "r²SCAN+U (U = 1 eV on Cr)", "program": "dft", "known_error": "Its classing of a given order agreed with a second analysis for all 137 antiferromagnets in our tests, so it is as sure as the calculated order and structure."}, "notes": ["In the calculated order, spins are parallel out to 4.33 Å, and opposed in all of the Cr–Cr pairs at 4.84 Å and in half at 5.44 Å. The real crystal's pattern can be another.", "The remaining notes are on the crystal's structure and ground state.", "In our tests on oxides, the gap in r²SCAN with a U missed measured ones by 0.5 eV on average, and was about as often too wide as too narrow.", "r²SCAN+U can choose the wrong magnetic order, or give one to a crystal that really has none."], "structure": {"cell": {"a": 5.441, "b": 8.302, "c": 13.639, "beta": 113.18}, "sites": [["Sr", "4e", 0.0081, 0.1574, 0.2215], ["Cr", "4e", 0.3206, 0.6448, 0.6108], ["P", "4e", 0.3285, 0.1973, 0.0141], ["P", "4e", 0.4072, 0.0389, 0.6612], ["O", "4e", 0.1244, 0.1815, 0.9013], ["O", "4e", 0.1842, 0.0616, 0.6995], ["O", "4e", 0.2577, 0.099, 0.0948], ["O", "4e", 0.3149, 0.1165, 0.5448], ["O", "4e", 0.3337, 0.6237, 0.7663], ["O", "4e", 0.3822, 0.6645, 0.472], ["O", "4e", 0.4748, 0.6351, 0.1498]], "relaxed_in": "r²SCAN+U (U = 1 eV on Cr)", "starting_structure": "a measured one from the Crystallography Open Database"}, "values": {"is_altermagnet": false, "largest_spin_moment_within_a_sphere_μB": 3.08, "best_other_order_less_best_altermagnet_meV_per_magnetic_atom": -3.6}, "ground_state": {"method": "r²SCAN+U", "program": "dft", "energy_above_hull_meV_per_atom": 0, "magnetic_order": "antiferromagnetic"}, "notes_on_the_results": {"notes": ["It isn't an altermagnet, since a translation takes one spin's atoms to the other's, which makes the two spins' bands the same at every k-point. Of the orders that were searched, the best altermagnet lies 3.6 meV per Cr higher. That compares the best order of each sort on the structure and k-points of the search's rougher runs, and so leaves out what each gains by relaxing."]}}